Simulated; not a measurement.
{"material": "amorphous SiO₂/largely crystalline HfO₂ with an oxide layer of 75% B and 25% Tm", "family": "dipole layers between amorphous silica and largely crystalline hafnia", "design": {"dopant": "Tm", "codopant": "B", "share": 75}, "added_cations_1e14_per_cm2": {"B": 5.44, "Tm": 1.81}, "method": "Learned potentials made this structure. NEP89 quenched the two films, and PET-MAD relaxed them, and then, with every mass set to 25 u, melted the middle of the stack at 5000 K, held it at 3200 K for 4.5 ps, cooled it to 1400 K in 9 ps and then to 100 K, and relaxed it. r²SCAN in our DFT code at 500 eV (PAW, Γ point, dipole correction) then relaxed it for up to 12 steps, towards 0.12 eV/Å. Atoms tagged 0 stayed where the potentials put them, and those tagged 2 moved as one body. The undoped stacks' and crystalline oxides' values were calculated beforehand in our DFT code, with the same PAW files. A threshold shift is the vacuum step of a blank, which is the same stack with a layer of HfO₂, less this stack's. The learned potential is poor for open 4f shells, so it melted Lu in place of Tm, and only the DFT relaxation tells the two apart. There Tm is trivalent, with its 4f electrons held in the core, so their levels are left out of the gap.", "check_against_measurements": "This method missed its check: for six elements, differences between mean shifts were 0.32 V off, where 0.25 was allowed and predicting no change gives 0.44. That supports a large change's direction, and not its size. The other quantities are unchecked. No measured shift was compared for B. No measured shift was compared for Tm.", "limits": "There is no silicon channel, gate metal or fixed charge, and the layer was put at the interface by hand. The potentials have no explicit long-range electrostatics. PET-MAD's energies favour large dipoles more than r²SCAN's do, so it probably exaggerates differences between layers. The slab's free faces can set its gap. The melt's height is fixed by an assumed volume for each oxide, which the added thickness mostly repeats.", "note": "This is one small glass. Its step scatters from glass to glass by 0.6 to 1.2 V, depending on the layer, so only the mean of many is a prediction. A state's shares are as our DFT code divides it among the atoms, and another division would give other shares.", "caution": "Some of these results are doubtful; see the notes after them.", "zero_of_the_shifts": "The blank only adds HfO₂ to HfO₂, which should shift nothing, yet its vacuum step lies 0.26 ± 0.05 V from that of the stack with no layer, for an unknown cause. So the zero of these shifts is unsure by about that much, and those from the blank were mostly more negative than the measured ones. This layer's mean shift is negative from the blank and positive from the stack with no layer, so the calculation doesn't show which way it moves a threshold.", "threshold_shift_of_all_cells_V": {"mean": -0.228, "standard_error": 0.086, "cells": 127, "mean_from_the_stack_with_no_layer": 0.036}, "r2SCAN": {"vacuum_step_hafnia_less_silica_eV": -1.75, "slab_gap_eV": 3.553, "highest_filled_state_shares": {"O": 0.95, "Si": 0.02, "Hf": 0.02, "B": 0.0, "Tm": 0.01}, "lowest_empty_state_shares": {"O": 0.47, "Si": 0.0, "Hf": 0.53, "B": 0.0, "Tm": 0.0}, "threshold_shift_V": 0.09, "largest_force_left_eV_per_angstrom": 0.113, "dopants": {"B": {"effective_coordination_number": 3.11, "oxygen_bond_angstrom": 1.386, "share_of_its_oxygens_on_Si": 0.21, "share_of_its_oxygens_on_Hf": 0.74}, "Tm": {"effective_coordination_number": 5.32, "oxygen_bond_angstrom": 2.237, "share_of_its_oxygens_on_Si": 0.33, "share_of_its_oxygens_on_Hf": 0.44}}, "Si_O_Si_bridges": 43, "oxygens_on_one_Si": 10, "O_O_bonds": 0}, "structure_from_the_learned_potentials": {"cell_angstrom": [10.5, 10.5, 28.0], "elements": "O O O O O O Si O O O O Si O Si O O O O O O Si Si O O O Si O O Si Si O O Si O O O Si Si O O O Si O Si O Si O O O O O Si Si Si O O Si Si O Si O Si O Si O O O Si O O O Si O Hf Hf O O Hf O Hf Hf O O Hf O O Hf O O O O O Hf Hf Hf O O O O O O Hf O Hf O O O Hf O Hf O Hf Hf Hf O O Hf O O O O O O Hf O O O O O O O O Hf O O O Hf Hf O O Hf Hf O O B B O Tm O O B O B O O Tm B B O O O O O O", "tags": "01110010100100101010101110010100001011001011010001100111001001001101110112221122112222222111111122212222122211122111112121111222112112212122211111111111111111111111", "positions_angstrom": [[5.513, 0.102, 5.325], [9.658, 0.739, 9.733], [9.865, 6.591, 12.027], [5.792, 6.92, 10.361], [1.048, 9.253, 6.089], [4.401, 6.578, 8.213], [4.32, 3.465, 9.418], [0.268, 1.223, 5.284], [6.916, 2.618, 11.172], [9.171, 1.807, 7.27], [7.974, 6.078, 5.156], [7.219, 3.681, 12.411], [6.774, 4.021, 6.134], [9.333, 6.546, 7.898], [8.188, 0.41, 12.164], [2.059, 8.61, 8.402], [9.775, 9.065, 11.334], [5.366, 3.629, 8.216], [9.619, 6.546, 9.485], [2.837, 3.448, 8.776], [5.001, 7.717, 9.194], [8.251, 4.642, 5.934], [4.552, 2.074, 10.224], [7.521, 8.288, 12.394], [6.305, 3.08, 13.632], [6.03, 10.327, 8.339], [4.247, 4.987, 6.171], [6.423, 0.3, 9.826], [10.263, 1.562, 8.423], [2.304, 8.719, 9.975], [8.074, 7.434, 7.343], [4.642, 2.486, 5.917], [9.298, 1.867, 5.65], [9.106, 3.44, 5.212], [9.478, 8.327, 14.023], [2.879, 0.58, 5.824], [5.879, 1.437, 10.853], [0.272, 6.382, 10.642], [4.71, 0.629, 7.799], [7.489, 8.835, 5.229], [8.721, 6.113, 15.67], [4.408, 0.924, 6.209], [1.452, 7.509, 10.642], [1.815, 0.94, 11.577], [7.22, 0.104, 7.286], [3.062, 6.159, 13.71], [5.75, 8.758, 8.102], [9.016, 5.047, 7.324], [2.831, 7.26, 6.268], [0.306, 0.81, 12.14], [2.009, 10.207, 10.533], [1.318, 0.357, 6.204], [1.547, 7.996, 6.995], [1.516, 3.513, 9.802], [4.443, 4.659, 10.461], [1.047, 4.947, 10.451], [7.268, 7.373, 5.91], [4.265, 6.544, 6.591], [5.358, 0.558, 12.191], [5.257, 3.793, 6.603], [1.049, 0.831, 7.741], [5.214, 5.751, 11.365], [5.643, 7.14, 5.949], [7.098, 10.354, 5.674], [1.9, 2.441, 10.971], [3.913, 8.538, 10.088], [0.276, 7.023, 7.278], [9.54, 0.187, 11.299], [4.085, 6.191, 12.427], [0.247, 3.006, 8.958], [8.124, 0.929, 5.012], [9.13, 8.041, 12.437], [4.985, 9.066, 17.401], [0.678, 1.757, 22.557], [0.678, 7.012, 22.555], [5.931, 2.91, 22.979], [3.197, 0.154, 16.861], [6.819, 9.91, 13.352], [9.432, 8.162, 22.98], [9.429, 9.597, 21.452], [3.784, 6.071, 18.86], [4.129, 4.626, 17.198], [2.423, 8.159, 22.982], [7.678, 7.013, 22.56], [7.678, 0.508, 20.971], [4.178, 0.507, 20.969], [2.428, 4.346, 21.459], [5.929, 8.161, 22.988], [9.429, 5.719, 22.929], [1.018, 4.714, 17.152], [5.982, 4.552, 19.331], [2.542, 9.94, 19.251], [2.395, 3.299, 17.477], [5.824, 3.147, 17.802], [7.86, 10.388, 18.353], [1.209, 1.84, 18.331], [7.682, 3.234, 21.164], [4.178, 5.759, 20.974], [0.681, 5.75, 20.976], [8.824, 9.984, 16.605], [0.68, 3.225, 21.166], [4.178, 7.01, 22.56], [5.925, 0.47, 22.926], [2.427, 9.595, 21.45], [0.665, 0.828, 15.918], [0.678, 8.474, 21.157], [2.431, 5.717, 22.93], [5.93, 4.35, 21.454], [5.566, 7.168, 18.924], [4.333, 0.267, 18.616], [1.708, 8.602, 16.495], [5.928, 9.598, 21.456], [9.432, 4.348, 21.458], [3.577, 8.75, 15.811], [7.305, 8.209, 17.831], [9.704, 3.998, 19.393], [7.429, 6.172, 18.868], [8.813, 1.752, 17.908], [2.426, 2.907, 22.987], [6.301, 1.267, 18.328], [4.179, 3.233, 21.169], [9.328, 6.651, 18.641], [2.119, 6.994, 18.895], [10.128, 1.949, 19.385], [1.612, 5.498, 13.565], [9.427, 0.467, 22.924], [4.179, 8.481, 21.171], [0.678, 0.5, 20.972], [2.337, 2.545, 15.666], [4.041, 2.295, 18.31], [7.677, 5.76, 20.976], [0.239, 2.606, 14.515], [1.403, 10.177, 17.534], [9.429, 2.909, 22.984], [5.926, 5.719, 22.928], [7.239, 1.109, 14.645], [7.679, 1.764, 22.553], [0.553, 5.696, 18.807], [7.678, 8.481, 21.169], [2.427, 0.465, 22.922], [4.177, 1.76, 22.555], [8.466, 8.181, 15.734], [2.464, 4.461, 19.345], [9.59, 10.234, 19.318], [4.001, 5.607, 16.159], [1.167, 1.985, 15.291], [4.606, 10.024, 14.079], [9.106, 1.627, 15.714], [3.089, 7.692, 14.245], [6.516, 5.097, 12.04], [6.491, 2.299, 14.72], [8.774, 3.785, 15.703], [5.906, 8.438, 18.304], [2.959, 0.735, 12.737], [7.321, 4.915, 17.248], [10.203, 4.653, 14.056], [8.268, 4.923, 16.206], [4.195, 0.275, 13.034], [3.885, 5.269, 14.884], [6.019, 2.699, 15.921], [8.746, 3.899, 12.769], [6.826, 8.718, 14.973], [3.94, 6.844, 16.732], [6.022, 9.536, 19.343]]}, "structure_after_r2SCAN": {"cell_angstrom": [10.5, 10.5, 28.0], "elements": "O O O O O O Si O O O O Si O Si O O O O O O Si Si O O O Si O O Si Si O O Si O O O Si Si O O O Si O Si O Si O O O O O Si Si Si O O Si Si O Si O Si O Si O O O Si O O O Si O Hf Hf O O Hf O Hf Hf O O Hf O O Hf O O O O O Hf Hf Hf O O O O O O Hf O Hf O O O Hf O Hf O Hf Hf Hf O O Hf O O O O O O Hf O O O O O O O O Hf O O O Hf Hf O O Hf Hf O O B B O Tm O O B O B O O Tm B B O O O O O O", "tags": "01110010100100101010101110010100001011001011010001100111001001001101110112221122112222222111111122212222122211122111112121111222112112212122211111111111111111111111", "positions_angstrom": [[5.513, 0.102, 5.325], [9.711, 0.719, 9.698], [9.999, 6.586, 12.026], [6.016, 6.898, 10.198], [1.048, 9.253, 6.089], [4.401, 6.578, 8.213], [4.334, 3.493, 9.423], [0.268, 1.223, 5.284], [7.116, 2.605, 10.944], [9.171, 1.807, 7.27], [7.974, 6.078, 5.156], [7.549, 3.646, 12.155], [6.774, 4.021, 6.134], [9.333, 6.546, 7.898], [8.327, 0.399, 12.046], [2.059, 8.61, 8.402], [9.862, 9.017, 11.14], [5.366, 3.629, 8.216], [9.662, 6.51, 9.484], [2.837, 3.448, 8.776], [5.072, 7.692, 9.164], [8.251, 4.642, 5.934], [4.619, 2.115, 10.237], [7.657, 8.273, 12.356], [6.698, 3.06, 13.424], [6.03, 10.327, 8.339], [4.247, 4.987, 6.171], [6.448, 0.273, 9.812], [10.263, 1.562, 8.423], [2.388, 8.675, 9.958], [8.074, 7.434, 7.343], [4.642, 2.486, 5.917], [9.298, 1.867, 5.65], [9.106, 3.44, 5.212], [9.736, 8.582, 13.81], [2.879, 0.58, 5.824], [5.988, 1.484, 10.778], [0.348, 6.358, 10.602], [4.71, 0.629, 7.799], [7.489, 8.835, 5.229], [9.265, 6.268, 15.375], [4.408, 0.924, 6.209], [1.542, 7.457, 10.612], [1.949, 0.89, 11.571], [7.22, 0.104, 7.286], [3.482, 6.262, 13.619], [5.75, 8.758, 8.102], [9.016, 5.047, 7.324], [2.831, 7.26, 6.268], [0.436, 0.697, 12.119], [2.142, 10.169, 10.521], [1.318, 0.357, 6.204], [1.547, 7.996, 6.995], [1.533, 3.471, 9.81], [4.539, 4.691, 10.458], [1.082, 4.897, 10.495], [7.268, 7.373, 5.91], [4.265, 6.544, 6.591], [5.544, 0.661, 12.162], [5.257, 3.793, 6.603], [1.049, 0.831, 7.741], [5.5, 5.744, 11.239], [5.643, 7.14, 5.949], [7.098, 10.354, 5.674], [1.952, 2.398, 10.969], [3.986, 8.45, 10.105], [0.276, 7.023, 7.278], [9.676, 0.137, 11.221], [4.53, 6.324, 12.37], [0.248, 2.998, 8.98], [8.124, 0.929, 5.012], [9.266, 8.071, 12.328], [5.646, 9.178, 17.298], [1.484, 1.934, 22.342], [1.484, 7.189, 22.341], [6.737, 3.087, 22.764], [3.867, 0.286, 16.706], [7.043, 9.96, 13.298], [10.238, 8.339, 22.765], [10.235, 9.774, 21.237], [4.595, 6.189, 18.658], [4.894, 4.741, 16.994], [3.229, 8.336, 22.767], [8.484, 7.19, 22.346], [8.484, 0.685, 20.756], [4.984, 0.685, 20.754], [3.234, 4.523, 21.244], [6.735, 8.338, 22.773], [10.235, 5.896, 22.714], [1.828, 4.906, 16.946], [6.749, 4.721, 19.139], [3.285, 10.124, 19.096], [3.151, 3.444, 17.208], [6.566, 3.3, 17.63], [8.607, 10.565, 18.174], [1.961, 2.038, 18.131], [8.488, 3.411, 20.949], [4.984, 5.936, 20.759], [1.487, 5.928, 20.761], [9.333, 10.156, 16.348], [1.486, 3.402, 20.952], [4.984, 7.187, 22.345], [6.731, 0.647, 22.711], [3.233, 9.772, 21.236], [1.25, 0.96, 15.774], [1.484, 8.652, 20.942], [3.237, 5.894, 22.715], [6.736, 4.527, 21.24], [6.336, 7.319, 18.8], [5.058, 0.417, 18.414], [2.338, 8.733, 16.468], [6.734, 9.775, 21.242], [10.238, 4.525, 21.243], [4.179, 8.841, 15.714], [8.016, 8.319, 17.639], [10.504, 4.187, 19.178], [8.212, 6.335, 18.659], [9.555, 1.925, 17.707], [3.232, 3.084, 22.772], [7.05, 1.426, 18.13], [4.985, 3.41, 20.955], [10.109, 6.816, 18.399], [2.951, 7.143, 18.718], [10.887, 2.15, 19.167], [2.039, 5.617, 13.396], [10.233, 0.644, 22.709], [4.985, 8.658, 20.956], [1.484, 0.678, 20.758], [2.939, 2.633, 15.442], [4.782, 2.436, 18.084], [8.483, 5.937, 20.761], [0.831, 2.686, 14.276], [2.065, 10.359, 17.424], [10.235, 3.086, 22.769], [6.732, 5.896, 22.714], [7.683, 1.146, 14.514], [8.485, 1.941, 22.338], [1.362, 5.882, 18.582], [8.484, 8.658, 20.955], [3.233, 0.642, 22.708], [4.983, 1.937, 22.34], [8.868, 8.322, 15.576], [3.243, 4.602, 19.133], [10.426, 10.397, 19.029], [4.66, 5.711, 15.969], [1.751, 2.088, 15.094], [4.886, 10.115, 14.029], [9.678, 1.729, 15.47], [3.525, 7.765, 14.206], [6.845, 5.063, 11.794], [7.003, 2.364, 14.543], [9.374, 3.93, 15.417], [6.622, 8.581, 18.156], [3.14, 0.717, 12.697], [8.049, 5.057, 17.061], [10.618, 4.703, 13.678], [8.897, 5.074, 15.95], [4.41, 0.342, 12.981], [4.307, 5.329, 14.754], [6.711, 2.893, 15.75], [9.1, 3.805, 12.458], [7.151, 8.812, 14.945], [4.723, 6.949, 16.528], [6.813, 9.699, 19.145]]}, "notes_on_the_results": {"known_limit": "Where our DFT code holds a lanthanide's 4f shell in the core, it uses pslibrary's PAW files with an added f projector. That projector was set by agreement with VASP, so a repeat in VASP isn't wholly independent. "}, "run_times": ["melt and quench of 2 cells with the learned potential PET-MAD, 64 runs (164 atoms): 2,099 to 4,952 s each on 4 vCPUs (AMD EPYC, Intel Xeon).", "r²SCAN relaxation in our DFT code, 128 runs (164 atoms): 104 to 811 s each on 16 vCPUs (AMD EPYC, Intel Xeon).", "HSE06 single point in our DFT code, 4 runs (164 atoms): 453 to 1,046 s each on 16 vCPUs (AMD EPYC, Intel Xeon)."]}